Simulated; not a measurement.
{"formula": "C16H10N4", "space_group": "C2", "property": "refractive index and optical absorption", "method": {"name": "r²SCAN+rVV10 by independent particles, moved to HSE06's gap, without excitons, local fields, phonons or spin–orbit coupling", "program": "dft", "known_error": "In our tests on three crystals of molecules or rare-gas atoms the refractive index was 6 to 9% too high, partly because their relaxed cells are denser than the measured ones."}, "notes": ["Local fields, which are strong in a molecule or a molecular ion, would lower the index most along its bonds, and can halve the birefringence.", "The onsets rest on HSE06's gap, which is too narrow in such crystals, and leave out excitons, which lower a real edge and so take back much of that error, or reverse it. In our two tests, that gap lay 0.3 and 0.4 eV above the measured edge of absorption.", "Coordinates of k are in the reciprocal axes of the conventional cell.", "The remaining notes are on the crystal's structure and ground state.", "In a crystal of molecules, the gap in r²SCAN+rVV10 was typically 35 to 45% narrower than by G₀W₀ in our tests."], "values": {"refractive_index_at_long_wavelengths": 1.97, "electronic_permittivity": 3.88, "refractive_index_at_589_nm": 2.07, "refractive_index_at_589_nm_by_polarisation": {"along b": 1.74, "at 19° from c": 2.15, "at 34° from a": 2.29}, "birefringence_at_long_wavelengths": 0.464, "birefringence_at_589_nm": 0.556, "abbe_number": 11, "onset_of_direct_absorption_at_1_per_μm_eV": 3.14, "onset_above_band_gap_eV": 0.01, "onset_of_direct_absorption_at_10_per_μm_eV": 3.36, "direct_absorption_at_589_nm_per_μm": 0, "efficiency_of_an_ideal_solar_cell_0.5_μm_thick_by_direct_absorption_percent": 3.1}, "structure": {"cell": {"a": 22.183, "b": 3.778, "c": 6.871, "beta": 105.51}, "sites": [["C", "4c", 0.0287, 0, 0.4635], ["C", "4c", 0.0746, 0.149, 0.214], ["C", "4c", 0.0874, 0.8805, 0.5857], ["C", "4c", 0.0974, 0.7232, 0.7783], ["C", "4c", 0.139, 0.9217, 0.5005], ["C", "4c", 0.1562, 0.6141, 0.8824], ["C", "4c", 0.1989, 0.8107, 0.6119], ["C", "4c", 0.2071, 0.6577, 0.798], ["H", "4c", 0.058, 0.6867, 0.8407], ["H", "4c", 0.0673, 0.2493, 0.0613], ["H", "4c", 0.1636, 0.4931, 0.0301], ["H", "4c", 0.2378, 0.8444, 0.5464], ["H", "4c", 0.2533, 0.5672, 0.8798], ["N", "4c", 0.0224, 0.1273, 0.2797], ["N", "4c", 0.1318, 0.0614, 0.3132]], "relaxed_in": "r²SCAN+rVV10", "starting_structure": "a measured one from the Crystallography Open Database"}, "ground_state": {"method": "r²SCAN+rVV10", "program": "dft", "energy_above_hull_meV_per_atom": 223, "magnetic_order": "none"}, "notes_on_the_results": {"notes": ["Every transition is moved up by 0.67 eV, which makes the least direct gap 3.13 eV, as in HSE06. That is also its band gap.", "The transition across r²SCAN+rVV10's least direct gap, at the zone-boundary point k = (1, 0, 0), is weak: its Kane energy 2|p|²/m is 0.43 eV, as a mean over polarisations. The first transition at that point whose mean Kane energy is 1 eV or more lies 1.08 eV higher.", "Some polarisation reaches 1 per μm at 3.13 eV, and at 3.45 eV all of them do, a spread of 0.32 eV. The first polarisation lies at 28° from a and the last at 29° from c, 75° apart.", "Up to 10 eV, the mean ε₂, smoothed by 0.1 eV, has 7 peaks, of which the lowest in energy and the most prominent are 2.0 at 3.5 eV, 4.8 at 4.4 eV, 7.5 at 5.2 eV and 5.6 at 6.0 eV.", "Sunlight (AM1.5G) offers 1.2 mA/cm² above the band gap of 3.13 eV, of which a film 500 nm thick on a mirror, with no reflection at its front, absorbs 1.2. With only the radiative loss of a perfect absorber with that gap, a film's efficiency would be 3.1%.", "The remaining notes are on the crystal's structure and ground state.", "Its volume ends 6% smaller than in the measured structure from which it began. The calculation leaves out thermal and zero-point expansion."]}, "run_times": {"this_property": ["HSE06 single point with band energies (30 atoms, 36 k-points, bands at 3 k-points): 16 s on 16 vCPUs (AMD EPYC).", "r²SCAN+rVV10 single point with independent-particle optics (30 atoms, 60 k-points, 30-point k-mesh for the optics, 117 bands, k·p interpolation between the k-points): 17 s on 16 vCPUs (AMD EPYC).", "r²SCAN+rVV10 single point with independent-particle optics (30 atoms, 60 k-points, 1 k-point for the optics, 39 empty bands): 22 s on 16 vCPUs (AMD EPYC).", "Together these used 15 vCPU-minutes."]}}